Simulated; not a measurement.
{"fragment": "SiH3N(CH3)2", "formula": "SiC2H9N", "covered_by": "acac*, 5 in the cell, or 3.4 a nm²", "abbreviations": {"acac": "acetylacetonate, C5H7O2"}, "face": "CoSi₂(111)", "about": "Part of a network of reactions for the thermal atomic layer deposition of CoSi2 on itself. The slab was cut from the crystal at rev-vdW-DF2's lattice (a = 5.349 Å), and is 10.7 Å thick, with its lowest 50% of atoms held and Si outermost. In rev-vdW-DF2 it had the lowest surface energy of 18 endings of 9 low-index faces that aren't polar, each in its smallest cell, at chemical potentials midway between those of the film's equilibria with its two neighbouring solids. In rev-vdW-DF2's tests of this slab with Cl, CO and an adatom, a finer k-mesh than the energies' moved an energy of adsorption by up to 0.02 eV (1.6%), a wider cell (where the site was the same) by 0.01 eV (1.2%), and more held layers by 0.09 eV (7.5%), where the percentages are of those energies' mean size.", "method": "Plane-wave PAW DFT in our DFT code. rev-vdW-DF2 made the structures and vibrations, from starts that learned potentials proposed, and r²SCAN+rVV10, optB88-vdW and RPBE are single points on those structures. optB88-vdW is close kin to rev-vdW-DF2, so their agreement shows little. RPBE has no dispersion, so it binds large fragments too weakly, to the slab and to each other. A star marks what is adsorbed. Energies are electronic, with no zero-point energy unless they say so. PET-MAD ran with D3 dispersion. The slab is Co48Si96, with its lowest 72 atoms held, in a cell of 1.49 nm² by 32.5 Å, with a dipole correction. Its k-mesh is 2×2 shifted for structures and 3×3 shifted for energies, which are extrapolated from a Gaussian smearing of 0.2 eV. Each energy had a search for lower electronic states. rev-vdW-DF2's also tested for a magnet, and the other methods have spin only where it found one. In a bond or a structure the slab's atoms are marked (s) and the layer's (l), and z is from the slab's highest atom under the layer alone. Atoms count as bonded within 1.22 times the sum of their covalent radii plus 0.1 Å, and hollows of different stacking aren't told apart. Wavenumbers are with the slab held still, so by the reduced mass the stretch of a bond to one of its atoms is too low, by up to about half where that atom is much the lighter. The layer is held still too, so the stretch of a heavy atom's bond to one of its light atoms can be several times too low. The layer's copies are spectators, and whatever the equation names is added to them. Every structure has that same count, which stay whole on the slab but are arranged anew, and its energy is taken against the layer alone, as its own search arranged it, which needn't be the lowest way. What is added can squeeze the spectators into the rest of a small cell, which can cost more than on a wide face at this coverage. Only a metal atom that is added, bare or in a complex, may bond to spectators, and not if one of its ligands is their like. Any other bond to one counts as another species, and so as another step. Whether such a layer would form, or last at a process's temperature, isn't tested here.", "the_layer_alone_in_rev-vdW-DF2": {"copies_by_their_bonds": {"O to 1 Si (×2)": 5}}, "known_errors": ["Against 9 binding energies of H, O and small molecules on Ru, Rh and Ir, derived from measurements, the mean absolute error was 0.33 eV (29% of the mean size) in rev-vdW-DF2, 0.49 (43%) in r²SCAN+rVV10, 0.33 (29%) in optB88-vdW and 0.29 (25%) in RPBE. In rev-vdW-DF2, all of them were too strong. RPBE's error is mostly that of NH₃ and two alkanes, which it binds too weakly or not at all. In rev-vdW-DF2, 7 differences between them of over 0.2 eV (0.61 on average) were 25% off, and 100% had the right sign. So rev-vdW-DF2 missed our pass mark (0.2 eV and 25%, with differences under 50% off and 85% right in sign). Trends between faces are barely tested. No measured case had a halogen, a precursor or a large ligand, or was on Mo or a compound.", "That check is of clean faces. Among spectators only two values were checked, water's binding among O on Ru and CO's barrier to burning among O on Rh (with 0.44 of a layer, against the measured 0.5), and the mean absolute error was 0.18 eV (20% of the mean size) in rev-vdW-DF2, 0.33 (37%) in r²SCAN+rVV10, 0.18 (21%) in optB88-vdW and 0.27 (30%) in RPBE. These are too few for a pass.", "A lower arrangement may exist. A fragment that is no step's reactant has seldom had such a start.", "Of 161 random states and tops on covered faces, a search twice as long from another seed found one lower by over 0.1 eV for 29 (18%), by 1.12 eV at most, and only a higher one for 25. It found one for 1 of the 2 that had none.", "In 14 random cases with no spin in the narrower cells, VASP's r²SCAN+rVV10 gave the saddles' heights over their two ends within 0.008 eV of this program's on average (1.0% of their mean size), and 0.04 eV at worst."], "search": "The learned potential PET-MAD relaxed 56 starts, and then 32 changes to the lowest. The starts brought the free molecule down onto the layer or into a hole in it, or took its poses from the clean face, so a lower form may lie behind a barrier. Some were set aside, as it broke up (4 starts); it bonded to a spectator (4 starts); two spectators came within bonding distance (3 starts). Another learned potential relaxed the lowest again. DFT relaxed 5 of the proposed structures.", "reaction": "SiH3N(CH3)2(g) → SiH3N(CH3)2*", "its_energy_eV": {"covered": {"rev-vdW-DF2": -0.33, "r²SCAN+rVV10": -0.35, "optB88-vdW": -0.46, "RPBE": 0.16, "range": "0.62 eV, 191% of their mean size (0.13 eV without RPBE)", "signs": "differ, but only by RPBE's"}, "clean": {"rev-vdW-DF2": -1.0, "r²SCAN+rVV10": -1.15, "optB88-vdW": -1.03, "RPBE": 0.07}}, "rise_from_the_clean_face_eV": {"rev-vdW-DF2": 0.68, "r²SCAN+rVV10": 0.8, "optB88-vdW": 0.58, "RPBE": 0.09, "range": "0.71 eV, 132% of their mean size (0.22 eV without RPBE)", "signs": "agree"}, "entrance": {"about": "A rough estimate of what it costs to get through the layer. PET-MAD pressed the molecule through the layer onto the slab and lifted it off in several ways, and DFT relaxed only the highest point of the lowest one or two, with the height of its centre held and springs that keep its bonds from stretching far, which can raise it. A point whose layer then moved by over 0.8 Å is passed over, so the easiest way in may be lower. It lay 2.0 Å from the slab. That is no saddle, it includes any rearranging of the layer, and the factor has no entropy. In rev-vdW-DF2 it takes 0.9 eV/Å to hold it there, so it's on a steep slope, and the top lies elsewhere. The layer moved by up to 0.4 Å in that relaxation, so a point further in may lie higher.", "above_the_free_molecule_eV": {"r²SCAN+rVV10": 0.6, "RPBE": 2.52, "signs": "agree"}, "°C": [200, 300, 400], "log10_Boltzmann_factor": {"rev-vdW-DF2": [-8.0, -6.6, -5.6], "r²SCAN+rVV10": [-6.4, -5.2, -4.5], "optB88-vdW": [-8.0, -6.6, -5.6], "RPBE": [-26.8, -22.1, -18.8], "range": [20.4, 16.9, 14.3], "range_without_RPBE": [1.6, 1.4, 1.1]}}, "in_rev-vdW-DF2": {"bonded": "it lies clear of the slab", "bonded_on_the_clean_face": "N to 1 Si", "bonds_to_the_slab_Å": "none, and the nearest contact is 6.43 Å", "own_bonds_Å": {"C1–N5": 1.46, "N5–C6": 1.46, "N5–Si10": 1.73, "Si10–H11": 1.5, "Si10–H12": 1.49, "Si10–H13": 1.49}, "bader_charge_e": 0.01, "bader_charges_e": {"C1": 0.34, "N5": -1.44, "C6": 0.34, "Si10": 2.76}, "work_function_eV": {"the_layer_alone": 2.53, "with_it": 2.5}, "wavenumbers_cm-1": "20 31 49 59 81 94 157 179 235 262 267 362 657 672 695 893 937 941 983 1056 1088 1134 1163 1264 1398 1424 1427 1436 1452 1471 2092 2155 2166 2861 2864 2927 2932 2997 3003", "to_the_nearest_spectators_Å": ["N5–H(l) 2.61", "H4–H(l) 2.64", "Si10–H(l) 3.35"], "structure_Å": "C1 0.00 0.00 6.76; H2 -0.12 -1.08 6.60; H3 -0.50 0.27 7.72; H4 -0.53 0.52 5.94; N5 1.41 0.37 6.75; C6 1.62 1.80 6.92; H7 1.06 2.35 6.14; H8 1.27 2.17 7.90; H9 2.69 2.05 6.81; Si10 2.58 -0.74 7.39; H11 2.61 -0.83 8.89; H12 2.27 -2.09 6.85; H13 3.93 -0.28 6.94; H(l) 1.21 0.89 4.20; H(l) -2.67 1.07 4.49; H(l) 3.51 0.58 4.45"}, "notes": ["Some of the clean face's values are from a cell of another width.", "SiH3N(CH3)2* is bound differently on the clean face (N to 1 Si), so the two faces' values are of unlike states."], "doubts": ["Some of these results are doubtful; see the notes after them."], "notes_on_the_results": {"doubts": ["SiH3N(CH3)2*, with the layer, moves an atom of the slab by about 0.91 Å, so it doesn't simply lie on the face as that was cut.", "In rev-vdW-DF2 1 of 5 starts of SiH3N(CH3)2* didn't stay as they were. The lowest of those became SiH2N(CH3)2* + H*, 0.90 eV above the given state, which may be short-lived.", "On PET-MAD 9 of 56 starts of SiH3N(CH3)2* broke up, so it may split where it reaches the slab, as most of those starts put it in a ready hole in the layer. Its state is only the lowest that stayed whole."]}, "run_times": ["a search for a fragment's layers with the learned potential PET-MAD (270 atoms): 12,859 s on 16 vCPUs (AMD EPYC).", "anneals by molecular dynamics, and relaxations with a learned potential, and not DFT (214 atoms): 112 s on one shared H100.", "relaxations with a learned potential, and not DFT, 2 runs (214 to 227 atoms): 4 to 5 s each on one shared H100.", "rev-vdW-DF2 relaxation of a slab in our DFT code, 10 runs (214 to 227 atoms): 253 to 2,150 s each on 16 vCPUs (AMD EPYC, Intel Xeon).", "rev-vdW-DF2 single point on a slab in our DFT code, with a search for lower electronic states, 5 runs (214 to 227 atoms): 380 to 925 s each on 32 vCPUs (AMD EPYC, Intel Xeon).", "a search for a fragment's poses with the learned potential PET-MAD (157 atoms): 1,300 s on 16 vCPUs (Intel Xeon).", "a search for a fragment's poses among spectators with the learned potential PET-MAD (227 atoms): 3,321 s on 16 vCPUs (Intel Xeon).", "r²SCAN+rVV10 single point on a slab in our DFT code, with a search for lower electronic states, 5 runs (214 to 227 atoms): 238 to 353 s each on 32 vCPUs (AMD EPYC, Intel Xeon).", "optB88-vdW single point on a slab in our DFT code, with a search for lower electronic states, 5 runs (214 to 227 atoms): 65 to 106 s each on 32 vCPUs (AMD EPYC, Intel Xeon).", "RPBE single point on a slab in our DFT code, with a search for lower electronic states, 5 runs (214 to 227 atoms): 51 to 118 s each on 32 vCPUs (AMD EPYC, Intel Xeon).", "rev-vdW-DF2 single point on a slab in our DFT code, with a search for lower electronic states, 3 runs (214 atoms): 65 to 207 s each on 16 vCPUs (AMD EPYC, Intel Xeon).", "rev-vdW-DF2 force constants of an adsorbate by finite differences in our DFT code, 3 runs (227 atoms): 846 to 1,887 s each on 16 vCPUs (AMD EPYC, Intel Xeon).", "rev-vdW-DF2 relaxation with a molecule's height held in our DFT code, with the learned potential PET-MAD choosing the steps, 2 runs (227 atoms): 195 to 448 s each on 16 vCPUs (AMD EPYC)."]}